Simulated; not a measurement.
{"formula": "TlSbO3", "space_group": "P-31c", "property": "effective masses", "method": {"name": "r²SCAN+rVV10 without spin–orbit coupling or phonons, as the bare bands' conductivity masses, averaged over each edge's carriers at 300 K", "program": "The DFT code and BoltzTraP2 26.3.1", "known_error": "In our tests against HSE06 with spin–orbit coupling, r²SCAN's mean masses were 8% off for the electrons of 12 semiconductors and 13% off for the holes of nine, which were mostly too light."}, "notes": ["A carrier's mass is the harmonic mean over directions.", "The distance to the next band is the least at one k-point, among the states within 0.1 eV of the edge.", "Spin–orbit coupling on its heavy atoms can change the masses markedly.", "Coordinates of k are in the reciprocal axes of the conventional cell.", "The remaining notes are on the crystal's structure and ground state.", "The gap in r²SCAN+rVV10 is typically 20 to 30% too narrow, by our tests."], "values": {"electron_mass_mₑ": 1.7, "electron_masses_by_direction_mₑ": {"in the ab plane": 2.6, "along c": 0.97}, "electron_density_of_states_mass_mₑ": 3.9, "effective_density_of_conduction_states_at_300_K_per_cm3": 1.9e+20, "conduction_bottom_at": "near k = (0.13, 0, 0)", "distance_to_the_next_conduction_band_eV": 0.05, "hole_mass_mₑ": 0.83, "hole_masses_by_direction_mₑ": {"in the ab plane": 0.97, "along c": 0.65}, "hole_density_of_states_mass_mₑ": 0.83, "effective_density_of_valence_states_at_300_K_per_cm3": 1.9e+19, "valence_top_at": "Γ", "distance_to_the_next_valence_band_eV": 0.56}, "structure": {"cell": {"a": 5.322, "c": 14.044}, "sites": [["Tl", "4f", "1/3", "2/3", 0.5628], ["Sb", "2a", 0, 0, 0.25], ["Sb", "2c", "1/3", "2/3", 0.25], ["O", "12i", 0.0477, 0.3333, 0.1711]], "relaxed_in": "r²SCAN+rVV10", "starting_structure": "a calculated one from the Open Quantum Materials Database"}, "ground_state": {"method": "r²SCAN+rVV10", "program": "dft", "energy_above_hull_meV_per_atom": 0, "magnetic_order": "none"}, "run_times": {"this_property": ["r²SCAN+rVV10 single point with band energies, 6 runs (20 atoms, 48 k-points): from 6 s (bands at 25 k-points) to 45 s (bands at 320 k-points) on 16 vCPUs (AMD EPYC), summing to 2.4 min.", "r²SCAN+rVV10 single point with band energies (20 atoms, 48 k-points, bands at 1 k-point): 11 s on 4 vCPUs (AMD EPYC).", "BoltzTraP2, band interpolation and Boltzmann transport (20 atoms, 4 bands, 567 irreducible k-points): 16 s on 4 vCPUs (Intel Xeon).", "Together these used 40 vCPU-minutes."]}}